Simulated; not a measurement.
{"formula": "AgCNO", "space_group": "R-3", "property": "orbital make-up of the electronic states", "method": {"name": "r²SCAN, with Löwdin's projections of the states", "program": "our DFT code", "known_error": "In our tests on 61 crystals, our DFT code and VASP agreed within 0.05 eV on a centre and 1 point on a share nine times in ten, but another choice of orbitals often changes a share by 10 to 60% of itself, and typically moves a centre by 0.1 eV, or by 0.3 for an early metal's d and 0.7 for a metal's p."}, "notes": ["Our DFT code projects the states on free atoms' orbitals, made orthogonal by Löwdin's method, and our own script averages over energy, so counts and shares are approximate.", "A shell's centre is the mean energy of the middle 80% of its filled states, over all its element's atoms, and its marks are the means around their 10% and 90% points. Its count includes its share of the bonds, so a formally empty shell has one too.", "What a shell has below the lowest energy that is counted, as in the 2s bands of N, O and F, is left out, so its count can be short.", "Energies are from the valence-band top, and states are counted down to −12 eV. A shell may have gaps between its marks, so its centre is a mean and needn't be a level. Weight in a distant band can pull a mark far out, and the centre too.", "The shares of the highest filled and the lowest empty state are means over any states that are degenerate with them. Those within 0.3 eV can differ, since a flatter band nearby can outweigh that state.", "The remaining notes are on the crystal's structure and ground state.", "A real form can lie above another if it is made at high pressure or temperature. DFT can also misrank two forms, as r²SCAN puts rutile above anatase, and hcp Co above bcc.", "r²SCAN puts Cu's and Ag's filled d levels too high, so such a compound's gap is typically 0.6 to 1.1 eV too narrow, and can close."], "caution": "Some of these results are doubtful; see the notes after them.", "values": {"filled_shells": {"Ag 4d": {"electrons_per_atom": 9.8, "centre_eV": -2.69, "lower_mark_eV": -4.5, "upper_mark_eV": -1.3}, "C 2p": {"electrons_per_atom": 2.8, "centre_eV": -3.64, "lower_mark_eV": -7.0, "upper_mark_eV": -0.5}, "O 2p": {"electrons_per_atom": 4.5, "centre_eV": -4.48, "lower_mark_eV": -8.8, "upper_mark_eV": -0.4}, "N 2p": {"electrons_per_atom": 2.7, "centre_eV": -6.1, "lower_mark_eV": -7.6, "upper_mark_eV": -1.4}}, "shares_within_0.3_eV_of_the_valence_band_top_percent": {"O 2p": 40, "Ag 4d": 28, "C 2p": 17, "N 2p": 10, "the rest": 6}, "shares_within_0.3_eV_of_the_conduction_band_bottom_percent": {"N 2p": 23, "C 2p": 18, "O 2p": 8, "Ag 4d": 2, "the rest": 49}, "shares_of_the_highest_filled_state_percent": {"O 2p": 40, "Ag 4d": 29, "C 2p": 15, "N 2p": 11, "the rest": 5}, "shares_of_the_lowest_empty_state_percent": {"N 2p": 24, "C 2p": 16, "O 2p": 7, "Ag 4d": 2, "the rest": 51}}, "structure": {"cell": {"a": 15.58, "c": 5.669}, "sites": [["Ag", "18f", 0.0574, 0.2018, 0.0054], ["C", "18f", 0.0511, 0.8377, 0.267], ["O", "18f", 0.0537, 0.6038, 0.3231], ["N", "18f", 0.0567, 0.8112, 0.4575]], "relaxed_in": "r²SCAN", "starting_structure": "a measured one from the Crystallography Open Database"}, "ground_state": {"method": "r²SCAN", "program": "our DFT code", "energy_above_hull_meV_per_atom": 877, "magnetic_order": "none"}, "notes_on_the_results": {"notes": ["The rest of the states lies in shells that aren't named, such as most elements' outer s, or in no orbital, as between the atoms. At the conduction-band bottom it is so large that the named shells are a poor description. Most metals' empty p shells aren't projected on, so their neighbours' counts and shares take in part of that weight.", "The remaining notes are on the crystal's structure and ground state.", "Another structure of this formula, a measured one (COD 2310529) in space group P2_1/m, lies 646 meV per atom below the crystal."]}, "run_times": {"this_property": ["Our DFT code, r²SCAN single point with density of states (24 atoms, 5×5×5 k-mesh, 11×11×11 k-mesh for the density of states): 89 s on 16 vCPUs (Intel Xeon)."]}}